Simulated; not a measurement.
{"guest": "Ti", "face": "RuAl(110)", "about": "Ti in place of Al, from the face inwards. That bears on whether it gathers at the face of a growing film of RuAl, or is buried in it. The face was cut from the crystal with a = 2.99 Å, with Al and Ru outermost. In r²SCAN+rVV10 a thinner clean slab has a lower magnetic state, which isn't used.", "method": "Plane-wave PAW DFT in VASP 6.6.1, with its usual datasets at 450 eV. rev-vdW-DF2 made the structures, from the proposals of the learned potential PET-MAD. RPBE, BEEF-vdW and r²SCAN+rVV10 are single points on those, with all lengths scaled to each one's own lattice. The face is an ideal one, in a small cell with no other defect, and energies are electronic unless they say otherwise. The slab is Al36Ru36, 10.6 Å thick with its lowest 24 atoms held, in a cell of 0.76 nm² by 24.1 Å. Its k-mesh is 3×3 for structures and 4×4 shifted for energies, which are extrapolated from a Gaussian smearing of 0.2 eV, and have a dipole correction. The slab's runs have no spin, and each state was tested for a magnet from one start in rev-vdW-DF2. Against rev-vdW-DF2's, lengths are +1.0% in RPBE, +0.6% in BEEF-vdW, -0.4% in r²SCAN+rVV10. The guest is counted from solid Ti, and the atom that it replaces from solid Al, which needn't be in equilibrium with this compound.", "search": "One Al atom was replaced in each of 3 of its planes. At each site, PET-MAD relaxed 32 starts up to 1.5 Å off the site, and DFT the lowest one or two that stayed within 2.4 Å of it and left the other atoms on theirs. Any structure in which whole planes of the film had slid was set aside, even if lower, since these values are for the unfaulted film. The guest may be lower between the atoms, on top of the face, or where a neighbour has filled the site, none of which is sought here, and nor is any barrier.", "known_errors": ["Our check against measurements, mostly quoted ones, had only lone atoms in pure metals, with no halogen and only two on a lattice site. It added the interstitials' zero-point energies. For the deepest H's energy against the enthalpy of solution in the bulk, in 14 cases (H), rev-vdW-DF2 was off by a mean 0.11 eV (24% of their mean size), and by 21% in the changes between them, which met our mark. The first figure is 42% in RPBE, 52% in BEEF-vdW and 23% in r²SCAN+rVV10. For the face's state against the deepest, beside the enthalpy of segregation, in 15 cases (C, S, Si and H), rev-vdW-DF2 was off by a mean 0.29 eV (23% of their mean size), and by 56% in the changes between them, which missed our mark. The first figure is 25% in RPBE, 25% in BEEF-vdW and 30% in r²SCAN+rVV10. Those on a lattice site were off by 0.70 eV (50%) and 0.75 eV (79%), against measurements that we had marked beforehand as weak.", "In random samples, the differences between a case's states and tops moved by a mean 0.01 eV (1% of their mean size) and at most 0.10 eV, in 174 cases, with two more k-points each way in rev-vdW-DF2. Lone atoms' formation energies then moved by a mean 0.01 eV (1% of their mean size) and at most 0.14 eV, in 171 cases. The Bader charges' grid wasn't tested.", "Our DFT code, a second code with its own datasets, differed on the energies between states and tops by a mean 0.02 eV (1% of their mean size) and at most 0.14 eV, in 122 cases, and in r²SCAN+rVV10 by a mean 0.02 eV (1% of their mean size) and at most 0.15 eV, in 122 cases. It didn't repeat the formation energies.", "On lattice sites, a larger slab moved those differences in rev-vdW-DF2 by a mean 0.11 eV (13% of their mean size) and at most 0.53 eV, in 18 cases, and the formation energies by a mean 0.09 eV (5% of their mean size) and at most 0.59 eV, in 20 cases.", "Between the atoms, a larger slab moved those differences in rev-vdW-DF2 by a mean 0.08 eV (4% of their mean size) and at most 0.37 eV, in 9 cases, and the formation energies by a mean 0.05 eV (4% of their mean size) and at most 0.20 eV, in 9 cases.", "With three times the starts, on the same potential, 1 of 119 states and 1 of 15 tops were new or over 0.05 eV lower."], "sites": [{"site_under_the_outermost_atoms_Å": 0.0, "the_guest_lies": "in the site", "formation_energy_eV": {"rev-vdW-DF2": -0.32, "RPBE": -0.27, "BEEF-vdW": -0.27, "r²SCAN+rVV10": -0.32, "range": "0.05 eV, 17% of their mean size", "signs": "agree"}, "energy_over_that_at_4.2_Å_eV": {"rev-vdW-DF2": 0.32, "RPBE": 0.3, "BEEF-vdW": 0.28, "r²SCAN+rVV10": 0.35, "range": "0.07 eV, 22% of their mean size", "signs": "agree"}, "in_rev-vdW-DF2": {"move_off_the_site_Å": 0.04, "height_over_the_clean_face's_outermost_atoms_Å": -0.04, "nearest_neighbours_Å": {"Ru": [2.54, 2.54, 2.6, 2.6, 2.6, 2.6], "Al": [2.97, 2.97, 3.0, 3.0]}, "bader_charge_e": 1.18, "largest_move_of_a_film_atom_Å": 0.05, "it_and_its_neighbours_Å": "Ti 0.00 0.00 -0.04; Ru -0.50 1.41 -2.09; Ru 0.50 -1.41 -2.09; Ru 1.48 2.13 -0.02; Ru -1.48 -2.13 -0.02; Ru 2.50 -0.71 -0.02; Ru -2.50 0.71 -0.02; Al -2.00 -0.70 -2.12; Al 2.00 0.70 -2.12; Al 1.01 -2.82 0.04; Al -1.01 2.82 0.04"}}, {"site_under_the_outermost_atoms_Å": 2.1, "the_guest_lies": "in the site", "formation_energy_eV": {"rev-vdW-DF2": -0.67, "RPBE": -0.6, "BEEF-vdW": -0.58, "r²SCAN+rVV10": -0.71, "range": "0.13 eV, 20% of their mean size", "signs": "agree"}, "energy_over_that_at_4.2_Å_eV": {"rev-vdW-DF2": -0.04, "RPBE": -0.03, "BEEF-vdW": -0.04, "r²SCAN+rVV10": -0.04, "range": "0.01 eV, of values near zero", "signs": "too near zero to tell"}, "in_rev-vdW-DF2": {"move_off_the_site_Å": 0.04, "height_over_the_clean_face's_outermost_atoms_Å": -2.08, "nearest_neighbours_Å": {"Ru": [2.59, 2.59, 2.61, 2.61, 2.61, 2.61, 2.63, 2.64], "Al": [2.97, 2.97, 2.97, 2.97, 3.0, 3.0]}, "bader_charge_e": 1.32, "largest_move_of_a_film_atom_Å": 0.05, "it_and_its_neighbours_Å": "Ti 0.00 0.00 -2.08; Ru -0.50 1.43 0.02; Ru 0.50 -1.43 0.02; Ru -1.51 -2.13 -2.11; Ru 1.51 2.13 -2.11; Ru -2.51 0.70 -2.11; Ru 2.51 -0.70 -2.11; Ru 0.50 -1.42 -4.24; Ru -0.50 1.42 -4.24; Al 1.99 0.70 0.02; Al -0.99 2.80 -2.11; Al 0.99 -2.80 -2.11; Al -1.99 -0.70 0.02; Al -1.99 -0.70 -4.21; Al 1.99 0.70 -4.21"}}, {"site_under_the_outermost_atoms_Å": 4.2, "the_guest_lies": "in the site", "formation_energy_eV": {"rev-vdW-DF2": -0.64, "RPBE": -0.57, "BEEF-vdW": -0.54, "r²SCAN+rVV10": -0.67, "range": "0.13 eV, 21% of their mean size", "signs": "agree"}, "in_rev-vdW-DF2": {"move_off_the_site_Å": 0.0, "height_over_the_clean_face's_outermost_atoms_Å": -4.21, "nearest_neighbours_Å": {"Ru": [2.6, 2.6, 2.61, 2.61, 2.61, 2.61, 2.61, 2.62], "Al": [2.98, 2.98, 2.99, 2.99, 2.99, 2.99]}, "bader_charge_e": 1.32, "largest_move_of_a_film_atom_Å": 0.04, "it_and_its_neighbours_Å": "Ti 0.00 0.00 -4.21; Ru -0.50 1.42 -2.09; Ru 0.50 -1.42 -2.09; Ru -1.50 -2.13 -4.22; Ru 1.50 2.13 -4.22; Ru 0.50 -1.42 -6.35; Ru -0.51 1.43 -6.35; Ru -2.52 0.71 -4.22; Ru 2.52 -0.71 -4.22; Al -1.99 -0.70 -2.11; Al 2.00 0.70 -2.11; Al -1.00 2.81 -4.21; Al 1.00 -2.81 -4.20; Al 1.99 0.70 -6.34; Al -1.99 -0.70 -6.34"}}], "run_times": ["rev-vdW-DF2 single points on a crystal at several volumes in VASP, 3 runs (1 to 2 atoms): 364 to 539 s each on 16 vCPUs (AMD EPYC).", "RPBE single points on a crystal at several volumes in VASP, 3 runs (1 to 2 atoms): 19 to 63 s each on 16 vCPUs (AMD EPYC).", "BEEF-vdW single points on a crystal at several volumes in VASP, 3 runs (1 to 2 atoms): 347 to 542 s each on 16 vCPUs (AMD EPYC).", "r²SCAN+rVV10 single points on a crystal at several volumes in VASP, 3 runs (1 to 2 atoms): 96 to 160 s each on 16 vCPUs (AMD EPYC).", "a search with the learned potential PET-MAD, 4 runs (72 atoms): 50 to 55 s each on 16 vCPUs (AMD EPYC, Intel Xeon).", "rev-vdW-DF2 relaxation of a slab in VASP, with the learned potential PET-MAD choosing the steps, 5 runs (72 atoms): 670 to 1,253 s each on 16 vCPUs (AMD EPYC, Intel Xeon).", "rev-vdW-DF2 single point on a slab in VASP, with Bader's charges by critic2, 4 runs (72 atoms): 677 to 916 s each on 16 vCPUs (AMD EPYC, Intel Xeon).", "RPBE, BEEF-vdW and r²SCAN+rVV10 single points on a slab in VASP, 4 runs (72 atoms): 2,503 to 6,558 s each on 16 vCPUs (AMD EPYC, Intel Xeon).", "rev-vdW-DF2 test for spin in VASP, 4 runs (72 atoms): 2,075 to 2,922 s each on 16 vCPUs (AMD EPYC, Intel Xeon)."]}